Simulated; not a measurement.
{"formula": "La6GeSi2", "space_group": "Immm", "property": "electric field gradients and quadrupole couplings", "method": {"name": "r²SCAN", "program": "dft", "known_error": "In our tests on 74 crystals, none a known magnet or with a U, 83 quadrupole couplings lay typically 10% from the measured ones, but small ones can be far off, and in four salts with nearly degenerate d orbitals Fe's Mössbauer splittings were mostly 1.6 to 3 times too large."}, "notes": ["The gradients are for atoms at rest. Vzz is the tensor's principal value of largest size. A coupling is the size of eQVzz/h, for the isotope's tabulated quadrupole moment Q (Stone, IAEA, INDC(NDS)-0833, 2021). A site's number counts its element's sites in the structure's order.", "The gradients are those of the magnetic state, whose order, uneven filling of the orbitals or slight distortion can give a site a gradient or an asymmetry that the structure's symmetry forbids. Where it makes a site's atoms differ, the largest is given. An NQR line leaves out the hyperfine field of that order, which would split it."], "caution": "Some of these results are doubtful; see the notes after them.", "values": {"sites": {"La1": {"Vzz_1e21_V_per_m2": 15.3, "asymmetry": 0.39, "Vzz_axis": "along a", "isotope": "139La", "quadrupole_coupling_size_MHz": 76.3, "highest_NQR_line_MHz": 16.1}, "La2": {"Vzz_1e21_V_per_m2": -10.9, "asymmetry": 0.85, "Vzz_axis": "towards a neighbouring Si", "isotope": "139La", "quadrupole_coupling_size_MHz": 54.2, "highest_NQR_line_MHz": 10.7}, "La3": {"Vzz_1e21_V_per_m2": -13.0, "asymmetry": 0.46, "Vzz_axis": "towards a neighbouring Si", "isotope": "139La", "quadrupole_coupling_size_MHz": 64.7, "highest_NQR_line_MHz": 13.6}, "Ge1": {"Vzz_1e21_V_per_m2": 4.85, "asymmetry": 0.79, "isotope": "73Ge", "quadrupole_coupling_size_MHz": 23.0, "highest_NQR_line_MHz": 3.63}, "Ge2": {"Vzz_1e21_V_per_m2": 7.11, "asymmetry": 0.52, "isotope": "73Ge", "quadrupole_coupling_size_MHz": 33.7, "highest_NQR_line_MHz": 5.49}, "Si1": {"Vzz_1e21_V_per_m2": 2.79, "asymmetry": 0.05}, "Si2": {"Vzz_1e21_V_per_m2": -1.83, "asymmetry": 0.22}}}, "structure": {"cell": {"a": 9.788, "b": 10.279, "c": 10.678}, "sites": [["La", "8l", 0, 0.1994, 0.2425], ["La", "8m", 0.2854, 0, 0.3225], ["La", "8n", 0.2652, 0.1822, 0], ["Ge", "2a", 0, 0, 0], ["Ge", "2c", 0.5, 0.5, 0], ["Si", "4g", 0, 0.3805, 0], ["Si", "4j", 0.5, 0, 0.1112]], "relaxed_in": "r²SCAN", "starting_structure": "a calculated one from the Alexandria database"}, "ground_state": {"method": "r²SCAN", "program": "dft", "energy_above_hull_meV_per_atom": 55, "magnetic_order": "ferromagnetic", "kind_of_order_is_decided_in_this_method": false}, "notes_on_the_results": {"notes": ["At Ge1, Ge2, Si1 and Si2, a coarser mesh of k-points may change the gradient by up to a quarter, or by 0.04 × 10²¹ V/m² where it is small.", "Where the asymmetry is near 1, Vzz's sign and axis say little.", "The remaining notes are on the crystal's structure and ground state.", "The magnetic order is undecided, since the lowest states are too close to rank with confidence. DFT often gives a metal weak moments that the real one lacks, so this one's may not be real."]}, "run_times": {"this_property": ["r²SCAN single point with electric field gradients, 2 runs (18 atoms, spin-polarised): 67 s (192 k-points) and 1.8 min (7×7×7 k-mesh) on 16 vCPUs (AMD EPYC)."]}}